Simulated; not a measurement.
{"formula": "Zr4GaSi", "space_group": "P4/mcc", "property": "relaxed structure and formation energy", "method": {"name": "r²SCAN", "program": "dft", "known_error": "On alloys and other crystals with few anions or none in our tests, it missed measured formation enthalpies by 0.05 eV per atom and volumes by 1.5% on average. Its competing phases and elements may have used any of our builds. Put on one zero, their energies agreed within 0.13 meV per atom in nine of ten, but about one magnetic run in fifty ended in another state."}, "notes": ["A learned potential took the relaxation's first steps, and DFT finished it. No distortion of lower symmetry was looked for, except any that an order of spins or orbitals brings, so the crystal may be unstable against one.", "The hull is built from a list of measured and predicted phases of these elements, in the same method. Most of those were relaxed by a learned potential and then loosely by DFT, which in a few left the potential's cell as it was.", "In our tests the cohesive energies of 22 transition metals missed by 0.4 eV per atom on average, and a compound carries its elements' errors in proportion.", "The states at the Fermi level are averaged over about 0.1 eV.", "The formation energy is relative to ω-Zr (lower in r²SCAN than its usual form), α-Ga and diamond Si.", "Our list of phases has no other structure of this formula, so none was compared."], "structure": {"cell": {"a": 6.668, "c": 5.364}, "sites": [["Zr", "8m", 0.1588, 0.3478, 0], ["Ga", "2a", 0, 0, 0.25], ["Si", "2c", 0.5, 0.5, 0.25]], "relaxed_in": "r²SCAN", "before_relaxation": {"source": "a calculated one from the Alexandria database", "space_group": "P4/mcc", "cell": {"a": 6.656, "c": 5.416}, "sites": [["Zr", "8m", 0.16, 0.348, 0], ["Ga", "2a", 0, 0, 0.25], ["Si", "2c", 0.5, 0.5, 0.25]]}}, "values": {"formation_energy_eV_per_atom": -0.678, "energy_above_hull_meV_per_atom": 1, "cohesive_energy_eV_per_atom": 5.72, "band_gap_eV": 0.0, "states_at_fermi_level_per_eV_per_atom": 0.77, "unenhanced_sommerfeld_coefficient_mJ_per_K2_per_mol_of_atoms": 1.81, "density_g_per_cm3": 6.44, "volume_Å3_per_atom": 19.87, "magnetic_order": "none", "dimensions_of_bonding": 3, "is_polar": false, "nearest_neighbours_Å": {"Ga–Ga": 2.68, "Si–Si": 2.68, "Zr–Si": 2.83}, "neighbours": {"Zr": "2 Si at 2.83 Å, 2 Ga at 2.88 Å and 11 Zr at 2.93 to 3.61 Å", "Ga": "2 Ga at 2.68 Å and 8 Zr at 2.88 Å", "Si": "2 Si at 2.68 Å and 8 Zr at 2.83 Å"}, "lowest_mixture_of_other_formulas": [{"formula": "Zr2Ga", "space_group": "I4/mcm", "share_of_atoms": 0.5, "formation_energy_eV_per_atom": -0.53, "structure_is_from": "the Materials Project"}, {"formula": "Zr2Si", "space_group": "I4/mcm", "share_of_atoms": 0.5, "formation_energy_eV_per_atom": -0.827, "structure_is_from": "the Materials Project"}], "energy_above_that_mixture_meV_per_atom": 1}, "notes_on_the_results": {"notes": ["The relaxed crystal is itself among the listed phases, one from Alexandria.", "No lower state came from starting with parallel or opposed spins."]}, "run_times": {"relaxation_and_ground_state": ["The learned potential PET-MAD, first guess at the structure, which DFT may not use (12 atoms): 16 s on 4 vCPUs (AMD EPYC).", "r²SCAN single point, 11 runs (12 atoms): from 9 s (128 k-points, light settings) to 31 s (128 k-points, spin-polarised, light settings) on 4 vCPUs (AMD EPYC), summing to 3.3 min.", "r²SCAN single point (24 atoms, 64 k-points, spin-polarised, light settings): 10 s on 16 vCPUs (AMD EPYC).", "r²SCAN relaxation (12 atoms, 160 k-points, 5 steps): 10 s on 16 vCPUs (AMD EPYC).", "r²SCAN single point with band energies (12 atoms, 180 k-points, bands at 100 k-points): 12 s on 16 vCPUs (AMD EPYC).", "Together these used 23 vCPU-minutes."]}}